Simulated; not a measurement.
{"formula": "SrCaMnGaO5", "space_group": "C2", "property": "lattice thermal conductivity", "of": {"temperature_K": 600}, "method": {"name": "the phonons' Boltzmann equation with three-phonon, four-phonon and isotope scattering but none by spins, and wave-like tunnelling between branches, on forces from r²SCAN+U", "program": "The DFT code, phono3py 4.13 and FourPhonon 1.3, with our own scripts for the force constants", "known_error": "In our test of r²SCAN near 300 K on 7 crystals with such strongly damped phonons, it was typically a factor of 1.4 from the measured value, and mostly too low. None of those was a metal or a magnet, or held hydrogen."}, "notes": ["Sr and Ca are ordered here on sites with like surroundings, over which a real sample may mix them at random. The conductivity is the ordered model's. Scattering by disorder is left out, so the disordered alloy's may be several times lower, above all where it mixes unlike masses.", "The conductivity is a mean over directions, for the perfect lattice as it is at 0 K, whether or not that survives to this temperature.", "The force constants were fitted to the forces in 142 randomly displaced supercells, with Born charges found by perturbation theory with PBEsol+U, on the crystal as relaxed in that, with a U of 3.9 eV on Mn.", "The forces are those of the ferrimagnetic state that was calculated, at 0 K. Heat that the spins carry is left out, and so is their scattering of phonons. That scattering would lower the lattice's part, above all where the spins are disordered. In our test at 300 K, MnF₂, MnO and MnTe, and NiO and Fe₂O₃ with a U, came out at 0.7 to 1.4 times their measured conductivities, but Cr₂O₃ at 3.4 times.", "The strongest bonds set the cubic forces' share, which says little of a loosely held atom.", "The carriers' medians are weighted by the heat that each mode carries, and that of the free path needn't be the product of the other two. These medians follow whichever modes still carry the heat, so more scattering can raise them.", "Branches are counted from the lowest at each wavevector.", "The phonons' mesh has 378 wavevectors, and a listed mode's share of the heat is that of all its equivalent wavevectors together. The modes nearest Γ also stand for the longer waves that the mesh misses, so their shares, and those of the lowest frequencies, depend on the mesh.", "Tunnelling between branches is in the conductivity, and is left out of the shares of the heat and of the medians.", "An element's sites are numbered in the order in which the structure lists them.", "The heat capacity and the diffusivity too are the vibrations' alone.", "Wavevectors q are in the reciprocal axes of the conventional cell.", "The remaining notes are on the crystal's structure and ground state.", "In our tests on oxides, the gap in r²SCAN with a U missed measured ones by 0.5 eV on average, and was about as often too wide as too narrow.", "r²SCAN+U can choose the wrong magnetic order, or give one to a crystal that really has none."], "caution": "Some of these results are doubtful; see the notes after them.", "structure": {"cell": {"a": 16.668, "b": 5.318, "c": 5.486, "beta": 108.98}, "sites": [["Sr", "4c", 0.1153, 0, 0.0989], ["Ca", "4c", 0.1075, 0.5091, 0.6303], ["Mn", "2a", 0, 0.497, 0], ["Mn", "2b", 0, 0.9973, 0.5], ["Ga", "4c", 0.2498, 0.0369, 0.6825], ["O", "4c", 0.0076, 0.2517, 0.2631], ["O", "4c", 0.0076, 0.7443, 0.258], ["O", "4c", 0.1441, 0.9514, 0.6841], ["O", "4c", 0.1464, 0.4844, 0.076], ["O", "4c", 0.2398, 0.3871, 0.6173]], "relaxed_in": "r²SCAN+U (U = 1.7 eV on Mn)", "starting_structure": "a calculated one from the Materials Project"}, "values": {"conductivity_W_per_m_K": 2.2, "conductivity_by_axis_W_per_m_K": {"a": 2.0, "b": 2.4, "c": 2.2}, "isotopically_pure_conductivity_W_per_m_K": 2.2, "conductivity_in_100_nm_grains_W_per_m_K": 1.9, "conductivity_by_axis_within_one_100_nm_grain_W_per_m_K": {"a": 1.8, "b": 2.1, "c": 2.0}, "frequency_below_which_heat_is_carried_in_100_nm_grains_cm-1": {"50%": 66, "90%": 360}, "percent_of_heat_by_the_lowest_three_branches_in_100_nm_grains": 69, "lattice_thermal_diffusivity_mm2_per_s": 0.72, "isochoric_heat_capacity_MJ_per_m3_K": 3.04, "heat_carriers": {"median_free_path_nm": 14, "median_speed_km_per_s": 3.4, "median_lifetime_ps": 3.6, "percent_of_heat_capacity_that_carries_half_the_heat": 0.39}, "frequency_below_which_heat_is_carried_cm-1": {"50%": 63, "90%": 311}, "percent_of_heat_by_frequency_cm-1": {"0 to 50": 37, "50 to 100": 37, "100 to 150": 7, "150 to 200": 3, "200 to 250": 3, "250 to 300": 2, "300 to 350": 2, "350 to 400": 3, "400 to 450": 1, "450 to 500": 1, "over 500": 4}, "percent_of_heat_by_branch": {"1": 23, "2": 28, "3": 23, "4": 3, "5": 1, "6": 1, "7 to 54": 21}, "modes_that_carry_the_most_heat": [{"branch": 3, "at": "q = (0, 1/9, 0)", "equivalent_wavevectors": 2, "frequency_cm-1": 48, "speed_km_per_s": 6.5, "lifetime_ps": 7.5, "percent_of_heat": 3.6}, {"branch": 3, "at": "q = (1/3, 1/9, 0)", "equivalent_wavevectors": 4, "frequency_cm-1": 65, "speed_km_per_s": 6.2, "lifetime_ps": 3.8, "percent_of_heat": 2.9}, {"branch": 1, "at": "q = (0, 1/9, 0)", "equivalent_wavevectors": 2, "frequency_cm-1": 25, "speed_km_per_s": 3.6, "lifetime_ps": 19, "percent_of_heat": 2.7}, {"branch": 3, "at": "q = (1/3, 0, −1/7)", "equivalent_wavevectors": 2, "frequency_cm-1": 63, "speed_km_per_s": 6.1, "lifetime_ps": 5.3, "percent_of_heat": 2.7}, {"branch": 2, "at": "q = (1/3, 0, 0)", "equivalent_wavevectors": 2, "frequency_cm-1": 28, "speed_km_per_s": 3.9, "lifetime_ps": 16, "percent_of_heat": 2.6}, {"branch": 2, "at": "q = (1/3, 1/9, 0)", "equivalent_wavevectors": 4, "frequency_cm-1": 38, "speed_km_per_s": 3.7, "lifetime_ps": 8.6, "percent_of_heat": 2.4}, {"branch": 3, "at": "q = (1/3, 0, 0)", "equivalent_wavevectors": 2, "frequency_cm-1": 44, "speed_km_per_s": 6.1, "lifetime_ps": 5.7, "percent_of_heat": 2.4}, {"branch": 1, "at": "q = (0, 0, 1/7)", "equivalent_wavevectors": 2, "frequency_cm-1": 33, "speed_km_per_s": 3.5, "lifetime_ps": 13, "percent_of_heat": 2.3}], "heat_capacity_weighted_anharmonic_linewidth_percent_of_frequency": 5.8, "cubic_forces_at_classical_thermal_displacements_percent_of_harmonic": 24, "four_phonon_percent_of_heat_carrying_phonons_scattering": 11, "tunnelling_percent_of_conductivity": 36}, "ground_state": {"method": "r²SCAN+U", "program": "dft", "energy_above_hull_meV_per_atom": 1, "magnetic_order": "ferrimagnetic"}, "notes_on_the_results": {"notes": ["The conductivity would be 9% higher without four-phonon scattering, and unchanged in the relaxation-time approximation.", "Our own correction for the longest sound waves, which phono3py's mesh samples poorly, gives 12% of the conductivity.", "The grains' walls are taken to scatter every phonon. The conductivity in grains includes 0.80 W/(m K) of tunnelling, which was calculated again with the walls' scattering added to the modes' widths. The values by axis within one grain include tunnelling.", "Tunnelling isn't calculated again for the mean values without four-phonon scattering and with one isotope of each element, but is held at 0.80 W/(m K).", "By the fitted force constants, the lowest optical mode at Γ is 116 cm⁻¹, with 38% of its kinetic energy on Sr, 34% on Ga and 23% on O (11% on O5); and the lowest mode of the waves that double the cell, at q = (0, 0, 1/2), is 61 cm⁻¹, with 50% of its kinetic energy on Sr, 20% on O and 14% on Mn (14% on Mn2). A mode can be low because its atoms are heavy, so these shares needn't show which atom is held most loosely.", "At 600 K its phonons are strongly damped. Heat then also shifts their frequencies, which is left out, and can change the value by a third or more.", "A separate calculation of its harmonic spectrum, by frozen waves, found no imaginary mode at its own wavevectors.", "The remaining notes are on the crystal's structure and ground state.", "Its opposed Mn moments are equal, as in an antiferromagnet, and it counts as ferrimagnetic only because no symmetry relates their sites.", "Against the structure on which the magnetic orders were first compared, the lowest one's relaxation strains the crystal by up to 2.4% and shifts atoms by up to 0.05 Å."]}, "run_times": {"this_property": ["Drawing of randomly displaced supercells: 3 s on 4 vCPUs (Intel Xeon).", "r²SCAN+U single point, 146 runs (spin-polarised): from 11 s (54 atoms, 6 k-points) to 2.4 min (72 atoms, 12 k-points) on 16 vCPUs, summing to 88 min.", "PBEsol+U single point, 4 runs (18 atoms, spin-polarised): from 8 s (24 k-points, light settings) to 47 s (36 k-points) on 4 vCPUs, summing to 92 s.", "PBEsol+U single point (18 atoms, 200 k-points, spin-polarised): 14 s on 16 vCPUs (AMD EPYC).", "PBEsol+U search for the lowest filling of the orbitals, 2 runs (18 atoms, 15 k-points, spin-polarised, light settings): 8 to 24 s each on 4 vCPUs.", "PBEsol+U relaxation (18 atoms, 36 k-points, spin-polarised, 5 steps): 9 s on 16 vCPUs (AMD EPYC).", "PBEsol+U single point with band energies, 3 runs (18 atoms, 200 k-points, spin-polarised): from 16 s (bands at 11 k-points) to 46 s (bands at 106 k-points) on 16 vCPUs (AMD EPYC), summing to 82 s.", "PBEsol+U DFPT permittivity and Born charges with their ground state (18 atoms, 96 k-points, further k-points of its own for the field's response, spin-polarised): 81 s on 16 vCPUs (AMD EPYC).", "phono3py and FourPhonon, phonon Boltzmann transport with three-phonon scattering and randomly sampled four-phonon processes, after a fit of force constants to given forces (18 atoms, 378 three-phonon q-points): 13 min on 16 vCPUs (AMD EPYC).", "Together these used 28 vCPU-hours."]}}